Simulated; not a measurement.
{"formula": "Ba2B2O5", "space_group": "P-1", "property": "band gap under pressure", "method": {"name": "r²SCAN, from cells of slightly less and more volume with the shape and atoms relaxed, at 0 K", "program": "dft", "known_error": "In our tests of r²SCAN on nine mostly stiff crystals without moments, the gap's dE/d ln V was on average 1.0 eV from the measured one and its dE/dP 7 meV per GPa, though a soft crystal's error per GPa can be many times that."}, "notes": ["The remaining notes are on the crystal's structure and ground state.", "The gap in r²SCAN is typically 20 to 30% too narrow, by our tests."], "caution": "Some of these results are doubtful; see the notes after them.", "values": {"gap_slope_with_pressure_meV_per_GPa": null, "gap_slope_with_log_volume_eV": null, "least_direct_gap_slope_with_log_volume_eV": -6.39, "hydrostatic_bulk_modulus_GPa": 37.5}, "structure": {"cell": {"a": 4.341, "b": 6.446, "c": 10.413, "alpha": 77.23, "beta": 88.77, "gamma": 86.83}, "sites": [["Ba", "2i", 0.2163, 0.1831, 0.0754], ["Ba", "2i", 0.2611, 0.7221, 0.5905], ["B", "2i", 0.3088, 0.6259, 0.2064], ["B", "2i", 0.3343, 0.1422, 0.6822], ["O", "2i", 0.1973, 0.4285, 0.2444], ["O", "2i", 0.2271, 0.1572, 0.5583], ["O", "2i", 0.285, 0.9764, 0.7841], ["O", "2i", 0.2873, 0.7509, 0.0836], ["O", "2i", 0.4715, 0.6894, 0.3088]], "relaxed_in": "r²SCAN", "starting_structure": "a calculated one from the Materials Project"}, "ground_state": {"method": "r²SCAN", "program": "dft", "energy_above_hull_meV_per_atom": 9, "band_gap_eV": 4.51, "magnetic_order": "none"}, "notes_on_the_results": {"notes": ["With 2% less and more volume (steps of 0.02 in ln V), and the shape and atoms relaxed, the pressure changes by +0.76 and −0.74 GPa, which is a bulk modulus of 37.5 GPa. Each 1% of volume changes a by −0.33%, b by 0.71% and c by 0.79%, and the angles too.", "The r²SCAN gap changes by +126 meV when squeezed and by −108 meV when stretched. Those make no single slope. The squeezed side alone gives a dE/d ln V of −6.32 eV and the stretched side −5.40, and neither counts as a result.", "The least direct gap changes by +134 meV when squeezed and by −122 meV when stretched, so its dE/d ln V is −6.39 eV and its dE/dP is 170.5 meV per GPa."]}, "run_times": {"this_property": ["r²SCAN relaxation in a fixed cell, 11 runs (18 atoms, 150 k-points): from 26 s (6 steps) to 41 s (3 steps) on 16 vCPUs, summing to 5.7 min.", "r²SCAN single point with band energies, 3 runs (18 atoms, 36 k-points, bands at 61 k-points): 8 s each on 16 vCPUs (AMD EPYC), summing to 24 s.", "Together these used 98 vCPU-minutes."]}}